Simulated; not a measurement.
{"formula": "Tl2AuTaS4", "space_group": "Fddd", "property": "orbital make-up of the electronic states", "method": {"name": "r²SCAN+rVV10, with Löwdin's projections of the states", "program": "our DFT code", "known_error": "In our tests on 61 crystals, our DFT code and VASP agreed within 0.05 eV on a centre and 1 point on a share nine times in ten, but another choice of orbitals often changes a share by 10 to 60% of itself, and typically moves a centre by 0.1 eV, or by 0.3 for an early metal's d and 0.7 for a metal's p."}, "notes": ["Our DFT code projects the states on free atoms' orbitals, made orthogonal by Löwdin's method, and our own script averages over energy, so counts and shares are approximate.", "A shell's centre is the mean energy of the middle 80% of its filled states, over all its element's atoms, and its marks are the means around their 10% and 90% points. Its count includes its share of the bonds, so a formally empty shell has one too.", "Energies are from the valence-band top, and states are counted down to −12 eV, or −17 for Tl 6s, Tl 6p, Ta 5d and S 3p. A shell may have gaps between its marks, so its centre is a mean and needn't be a level. Weight in a distant band can pull a mark far out, and the centre too.", "The shares of the highest filled and the lowest empty state are means over any states that are degenerate with them. Those within 0.3 eV can differ, since a flatter band nearby can outweigh that state.", "The rest of the states lies in shells that aren't named, such as most elements' outer s, or in no orbital, as between the atoms. Most metals' empty p shells aren't projected on, so their neighbours' counts and shares take in part of that weight.", "These states are calculated without spin–orbit coupling, which would split Au 5d, Ta 5d and Tl 6p.", "The remaining notes are on the crystal's structure and ground state.", "The gap in r²SCAN+rVV10 is typically 20 to 30% too narrow, by our tests.", "With spin–orbit coupling a gap in r²SCAN+rVV10 is usually too narrow, so it needn't be nearer the real one than the gap without."], "values": {"filled_shells": {"Tl 6s": {"electrons_per_atom": 1.9, "centre_eV": -4.27, "lower_mark_eV": -5.9, "upper_mark_eV": -1.3}, "Tl 6p": {"electrons_per_atom": 0.9, "centre_eV": null, "lower_mark_eV": null, "upper_mark_eV": -0.9}, "Au 5d": {"electrons_per_atom": 9.5, "centre_eV": -3.54, "lower_mark_eV": -5.0, "upper_mark_eV": -1.1}, "Ta 5d": {"electrons_per_atom": 3.8, "centre_eV": null, "lower_mark_eV": null, "upper_mark_eV": -1.5}, "S 3p": {"electrons_per_atom": 4.5, "centre_eV": -2.55, "lower_mark_eV": -5.0, "upper_mark_eV": -0.6}}, "shares_within_0.3_eV_of_the_valence_band_top_percent": {"S 3p": 67, "Au 5d": 19, "Tl 6s": 6, "Tl 6p": 3, "Ta 5d": 3, "the rest": 2}, "shares_within_0.3_eV_of_the_conduction_band_bottom_percent": {"Tl 6p": 50, "S 3p": 18, "Ta 5d": 10, "Tl 6s": 1, "Au 5d": 1, "the rest": 19}, "shares_of_the_highest_filled_state_percent": {"S 3p": 70, "Au 5d": 19, "Tl 6s": 7, "Ta 5d": 2, "the rest": 2}, "shares_of_the_lowest_empty_state_percent": {"Tl 6p": 52, "S 3p": 18, "Ta 5d": 11, "the rest": 20}}, "structure": {"origin_choice": 2, "cell": {"a": 5.806, "b": 13.053, "c": 22.232}, "sites": [["Tl", "16g", 0.125, 0.125, 0.4456], ["Au", "8a", 0.125, 0.125, 0.125], ["Ta", "8b", 0.125, 0.125, 0.625], ["S", "32h", 0.0911, 0.2712, 0.9359]], "relaxed_in": "r²SCAN+rVV10", "starting_structure": "a calculated one from the Alexandria database"}, "ground_state": {"method": "r²SCAN+rVV10", "program": "our DFT code", "energy_above_hull_meV_per_atom": 64, "magnetic_order": "none"}, "notes_on_the_results": {"notes": ["Part of Tl 6p lies far down, among the s bands, which pull its lower mark down to −12.7 eV, and can pull its centre too, which comes out at −4.43 eV, so neither is given as a value.", "Part of Ta 5d lies far down, among the s bands, which pull its lower mark down to −9.5 eV, and can pull its centre too, which comes out at −3.32 eV, so neither is given as a value."]}, "run_times": {"this_property": ["Our DFT code, r²SCAN+rVV10 single point with density of states (16 atoms, 5×5×5 k-mesh, 11×11×11 k-mesh for the density of states): 71 s on 16 vCPUs (Intel Xeon)."]}}